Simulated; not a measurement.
{"formula": "BaPt2P3", "space_group": "P2_1/c", "property": "self-trapping of a carrier as a small polaron", "of": {"carrier": "hole"}, "method": {"name": "r²SCAN supercell at one k-point, searched from several distortions in PBEsol, with the carrier's self-interaction avoided by taking its energy from an orbital of the distorted, neutral cell and its forces from a run with a twentieth of it, and corrected for the cell's size", "program": "VASP 6.6.1, with our DFT code for the permittivities, and pydefect 0.10.1 for the correction", "known_error": "In 34 cases in oxides and halides, of which only three were free holes, it agreed with measurement on whether a carrier traps itself."}, "notes": ["The values leave out spin–orbit coupling."], "caution": "Some of these results are doubtful; see the notes after them.", "structure": {"cell": {"a": 8.365, "b": 5.802, "c": 11.7, "beta": 106.78}, "sites": [["Ba", "4e", 0.2403, 0.0861, 0.3521], ["Pt", "2a", 0, 0, 0], ["Pt", "2b", 0.5, 0, 0], ["Pt", "4e", 0.3384, 0.5161, 0.1613], ["P", "4e", 0.0693, 0.1207, 0.5699], ["P", "4e", 0.2757, 0.6158, 0.5829], ["P", "4e", 0.4551, 0.1522, 0.1746]], "relaxed_in": "r²SCAN", "starting_structure": "a calculated one from the Materials Project"}, "values": {"trapping_energy_eV": null}, "ground_state": {"method": "r²SCAN", "program": "our DFT code", "energy_above_hull_meV_per_atom": 0, "magnetic_order": "none"}, "notes_on_the_results": {"notes": ["The supercell has 48 atoms, and its images lie 10.2 Å apart. In that cell, at one mean-value k-point, away from Γ, VASP relaxed five starting distortions with PBEsol. In r²SCAN, at that k-point, the undistorted cell's highest filled orbital is 55% on Pt, 38% on P and 6% on Ba, counting only what lies within spheres about the atoms. The hole's level is the energy of the highest filled orbital of the distorted, neutral cell.", "Self-trapping energy: not settled, since from one starting structure its level reached the other band edge, which a semilocal gap puts too near, and the method can't follow it there.", "The remaining notes are on the crystal's structure and ground state.", "In r²SCAN, a gap as narrow as this crystal's is often half the real one, or less."]}, "run_times": {"this_property": ["Our DFT code, r²SCAN single point (24 atoms, 18 k-points): 16 s on 4 vCPUs (AMD EPYC).", "Our DFT code, r²SCAN DFPT Γ-point phonons, permittivity and Born charges with their ground state (24 atoms, 80 k-points, further k-points of its own for the field's response): 12 min on 16 vCPUs (AMD EPYC)."]}}